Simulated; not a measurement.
{"material": "amorphous SiO₂/largely crystalline HfO₂ with an oxide layer of Eu, at 3.6×10¹⁴ cations/cm²", "family": "thinner and thicker dipole layers between amorphous silica and largely crystalline hafnia", "design": {"dopant": "Eu", "codopant": null, "share": 50, "cations": 4}, "added_cations_1e14_per_cm2": {"Eu": 3.63}, "method": "Learned potentials made this structure. NEP89 quenched the two films, and PET-MAD relaxed them, and then, with every mass set to 25 u, melted the middle of the stack at 5000 K, held it at 3200 K for 4.5 ps, cooled it to 1400 K in 9 ps and then to 100 K, and relaxed it. r²SCAN in VASP at 420 eV (PAW, Γ point, dipole correction) then relaxed it for up to 12 steps, towards 0.12 eV/Å. Atoms tagged 0 stayed where the potentials put them, and those tagged 2 moved as one body. A threshold shift is the vacuum step of a blank, which is the same stack with a layer of HfO₂, less this stack's. The learned potential is poor for open 4f shells, so it melted Y in place of Eu, and only the DFT relaxation tells the two apart. There Eu is trivalent, with its 4f electrons held in the core, so their levels are left out of the gap. Our DFT code has no PAW file of Eu, Gd or Yb with 4f in the core, so VASP calculated these cells. The undoped ones are our DFT code's. The blank's layer has as many cations as this one. What HSE06 adds to the blank is taken from a blank with eight. No cell was tested for whether bonds still join the silica to the hafnia.", "check_against_measurements": "At this dose the method failed its check. With La, Al and Y, mean shifts from the blank were 0.165 V off, where predicting no shift gives 0.166, though the three came out in the measured order. From the stack with no layer, which wasn't the check's zero, they were 0.05 V off. The measured values were interpolated or scaled from other doses, and the other elements and quantities are unchecked at this one. No measured shift was compared for Eu.", "limits": "There is no silicon channel, gate metal or fixed charge, and the layer was put at the interface by hand. The potentials have no explicit long-range electrostatics. PET-MAD's energies favour large dipoles more than r²SCAN's do, so it probably exaggerates differences between layers. The slab's free faces can set its gap. The melt's height is fixed by an assumed volume for each oxide, which the added thickness mostly repeats.", "note": "This is one small glass. Its step scatters from glass to glass by 0.6 to 1.2 V, depending on the layer, so only the mean of many is a prediction. A state's shares are of its weight inside VASP's PAW spheres, and another division would give other shares.", "zero_of_the_shifts": "The blank only adds HfO₂ to HfO₂, which should shift nothing, yet its vacuum step lies 0.21 ± 0.05 V from that of the stack with no layer, for an unknown cause. So the zero of these shifts is unsure by about that much, and those from the blank were mostly more negative than the measured ones.", "threshold_shift_of_all_cells_V": {"mean": -0.26, "standard_error": 0.078, "cells": 127, "mean_from_the_stack_with_no_layer": -0.049}, "r2SCAN": {"vacuum_step_hafnia_less_silica_eV": -1.689, "slab_gap_eV": 4.056, "highest_filled_state_shares": {"O": 0.89, "Si": 0.0, "Hf": 0.06, "Eu": 0.05}, "lowest_empty_state_shares": {"O": 0.14, "Si": 0.0, "Hf": 0.86, "Eu": 0.0}, "threshold_shift_V": 0.157, "largest_force_left_eV_per_angstrom": 0.223, "dopants": {"Eu": {"effective_coordination_number": 5.76, "oxygen_bond_angstrom": 2.315, "share_of_its_oxygens_on_Si": 0.22, "share_of_its_oxygens_on_Hf": 0.83}}, "Si_O_Si_bridges": 44, "oxygens_on_one_Si": 8, "O_O_bonds": 0}, "structure_from_the_learned_potentials": {"cell_angstrom": [10.5, 10.5, 28.0], "elements": "O O O O O O Si O Si Si Si O O O O O Si Si Si O O O O O O Si Si Si O O O Si O O O O Si O O O O Si O O O O Si Si O O Si Si O O Si O O O O O Si Si Si Si O O O Si O O O Si O O Hf O O Hf Hf Hf O O O Hf O O O O Hf O O O Hf O O Hf O O O O Hf O Hf O O Hf O O O O O O Hf Hf Hf O Hf Hf O O O Hf Hf O Hf O O O Hf O Hf O O O O O O O O Hf Hf O O Hf O Eu O Eu Eu O O O O Eu", "tags": "0100011001001011101011011001110111101000011011110111000011000001101010102222111211211221221221212221112212222111221111111222111212112121212222111111111111", "positions_angstrom": [[2.609, 7.785, 8.315], [7.372, 5.324, 12.18], [5.663, 5.964, 8.532], [4.306, 8.141, 6.367], [8.296, 1.01, 6.204], [5.264, 9.684, 12.178], [9.47, 0.361, 12.369], [8.242, 5.737, 7.527], [5.286, 4.387, 8.466], [0.427, 6.078, 11.321], [10.488, 8.053, 6.481], [6.395, 3.799, 7.456], [3.396, 3.4, 14.736], [2.153, 3.563, 5.747], [5.09, 3.937, 10.004], [1.179, 9.8, 9.546], [3.787, 4.497, 10.872], [8.825, 5.439, 6.041], [1.267, 8.198, 9.154], [3.838, 4.085, 7.804], [4.806, 0.985, 10.388], [3.508, 3.457, 12.088], [0.274, 1.742, 6.037], [5.676, 3.935, 13.545], [3.25, 1.05, 16.898], [6.728, 1.001, 6.534], [0.624, 3.317, 6.281], [4.345, 0.544, 11.898], [7.766, 6.74, 9.818], [9.666, 0.591, 10.79], [6.477, 1.127, 8.162], [5.758, 0.217, 9.3], [1.194, 5.841, 12.738], [6.89, 9.922, 10.18], [8.064, 4.308, 14.636], [6.797, 8.0, 7.551], [1.05, 3.713, 9.445], [1.538, 8.068, 5.963], [9.853, 0.628, 8.231], [2.889, 5.972, 6.292], [6.051, 10.086, 6.11], [1.822, 10.163, 13.202], [0.993, 2.096, 9.773], [4.785, 4.361, 5.387], [4.706, 1.516, 13.153], [2.486, 4.312, 9.897], [4.293, 3.09, 13.451], [0.234, 0.654, 9.583], [9.567, 6.902, 5.743], [0.114, 4.738, 10.371], [6.832, 9.429, 11.725], [7.925, 6.635, 11.404], [9.976, 4.324, 5.711], [4.895, 9.647, 8.431], [7.15, 6.618, 8.344], [6.222, 2.207, 5.55], [2.474, 8.76, 13.706], [1.19, 7.256, 10.468], [7.487, 4.775, 5.278], [0.604, 3.731, 7.835], [3.409, 4.463, 6.27], [5.507, 8.925, 7.113], [6.265, 3.812, 5.836], [6.894, 4.953, 13.673], [2.769, 0.159, 11.941], [0.049, 7.833, 8.133], [9.436, 1.686, 13.264], [2.859, 7.511, 6.731], [9.487, 6.743, 11.737], [9.984, 9.557, 6.132], [8.025, 10.117, 12.56], [9.77, 0.587, 6.624], [8.89, 3.485, 20.708], [1.897, 8.736, 20.715], [7.14, 10.149, 21.194], [3.64, 1.09, 22.722], [8.82, 3.466, 17.141], [1.357, 5.535, 14.756], [1.121, 6.631, 17.822], [5.392, 2.237, 22.296], [8.389, 0.6, 18.058], [7.348, 1.752, 15.476], [3.645, 8.781, 22.673], [7.517, 4.862, 16.605], [3.739, 9.902, 19.144], [1.893, 6.014, 20.906], [7.143, 6.34, 22.718], [6.991, 7.839, 11.998], [7.142, 4.899, 21.192], [1.892, 3.486, 20.711], [10.216, 1.368, 16.332], [5.395, 3.483, 20.709], [3.641, 10.149, 21.197], [0.256, 9.963, 12.832], [8.892, 8.734, 20.712], [6.805, 0.58, 16.908], [0.143, 6.34, 22.72], [5.39, 0.762, 20.908], [7.142, 1.091, 22.718], [3.926, 4.634, 18.814], [8.597, 6.961, 18.93], [3.331, 6.202, 14.932], [8.891, 2.237, 22.293], [3.643, 3.532, 22.667], [0.343, 3.784, 14.893], [1.894, 7.485, 22.298], [1.892, 0.764, 20.907], [0.141, 1.092, 22.72], [3.644, 6.338, 22.718], [0.153, 0.168, 19.019], [4.054, 5.955, 11.482], [1.642, 9.479, 17.093], [0.142, 10.15, 21.196], [3.642, 4.899, 21.192], [6.513, 7.964, 15.81], [10.133, 7.995, 18.326], [3.916, 5.543, 16.85], [2.13, 0.41, 18.434], [7.163, 4.905, 18.938], [2.031, 0.647, 14.472], [5.837, 1.727, 18.202], [5.393, 7.486, 22.294], [1.892, 2.236, 22.296], [0.141, 8.782, 22.671], [4.968, 8.284, 18.634], [0.527, 6.895, 15.912], [8.192, 6.645, 16.936], [8.892, 0.761, 20.905], [9.145, 2.534, 15.004], [5.39, 8.734, 20.709], [5.577, 3.571, 18.666], [6.99, 8.124, 18.911], [5.393, 6.011, 20.903], [5.384, 9.478, 17.048], [7.14, 8.782, 22.668], [5.462, 6.873, 17.152], [7.142, 3.533, 22.67], [5.591, 4.26, 16.724], [0.139, 3.533, 22.667], [0.142, 4.901, 21.193], [8.893, 7.486, 22.297], [8.893, 6.013, 20.906], [1.249, 2.315, 18.172], [9.803, 2.068, 18.322], [5.086, 8.579, 14.647], [4.046, 7.334, 13.145], [10.429, 5.526, 18.996], [3.338, 9.718, 15.682], [9.896, 9.638, 16.959], [3.14, 7.145, 18.023], [6.549, 6.221, 14.639], [7.875, 9.402, 15.99], [1.97, 4.937, 16.789], [1.871, 2.455, 15.947]]}, "structure_after_r2SCAN": {"cell_angstrom": [10.5, 10.5, 28.0], "elements": "O O O O O O Si O Si Si Si O O O O O Si Si Si O O O O O O Si Si Si O O O Si O O O O Si O O O O Si O O O O Si Si O O Si Si O O Si O O O O O Si Si Si Si O O O Si O O O Si O O Hf O O Hf Hf Hf O O O Hf O O O O Hf O O O Hf O O Hf O O O O Hf O Hf O O Hf O O O O O O Hf Hf Hf O Hf Hf O O O Hf Hf O Hf O O O Hf O Hf O O O O O O O O Hf Hf O O Hf O Eu O Eu Eu O O O O Eu", "tags": "0100011001001011101011011001110111101000011011110111000011000001101010102222111211211221221221212221112212222111221111111222111212112121212222111111111111", "positions_angstrom": [[2.609, 7.785, 8.315], [7.539, 5.093, 12.043], [5.663, 5.964, 8.532], [4.306, 8.141, 6.367], [8.296, 1.01, 6.204], [5.233, 9.518, 12.072], [9.481, 0.126, 12.319], [8.242, 5.737, 7.527], [5.286, 4.387, 8.466], [0.423, 6.085, 11.271], [10.488, 8.053, 6.481], [6.395, 3.799, 7.456], [3.661, 3.292, 14.783], [2.153, 3.563, 5.747], [5.108, 3.802, 9.956], [1.256, 9.813, 9.457], [3.791, 4.276, 10.846], [8.825, 5.439, 6.041], [1.275, 8.207, 9.138], [3.838, 4.085, 7.804], [4.845, 0.943, 10.402], [3.546, 3.248, 12.092], [0.274, 1.742, 6.037], [5.856, 3.553, 13.281], [3.512, 0.971, 16.896], [6.728, 1.001, 6.534], [0.624, 3.317, 6.281], [4.315, 0.379, 11.837], [7.811, 6.7, 9.794], [9.673, 0.273, 10.74], [6.477, 1.127, 8.162], [5.789, 0.191, 9.297], [1.215, 5.766, 12.648], [6.9, 9.839, 10.154], [8.083, 4.047, 14.571], [6.797, 8.0, 7.551], [0.998, 3.664, 9.447], [1.538, 8.068, 5.963], [9.853, 0.628, 8.231], [2.889, 5.972, 6.292], [6.051, 10.086, 6.11], [1.861, 10.011, 13.125], [0.849, 2.073, 9.832], [4.785, 4.361, 5.387], [4.641, 1.244, 13.19], [2.473, 4.107, 9.914], [4.402, 2.869, 13.415], [0.226, 0.59, 9.57], [9.567, 6.902, 5.743], [0.106, 4.774, 10.303], [6.819, 9.266, 11.676], [7.953, 6.51, 11.371], [9.976, 4.324, 5.711], [4.895, 9.647, 8.431], [7.15, 6.618, 8.344], [6.222, 2.207, 5.55], [2.598, 8.65, 13.622], [1.189, 7.285, 10.463], [7.487, 4.775, 5.278], [0.604, 3.731, 7.835], [3.409, 4.463, 6.27], [5.507, 8.925, 7.113], [6.265, 3.812, 5.836], [6.987, 4.655, 13.505], [2.736, 0.013, 11.809], [0.049, 7.833, 8.133], [9.491, 1.529, 13.072], [2.859, 7.511, 6.731], [9.497, 6.75, 11.737], [9.984, 9.557, 6.132], [8.031, 9.898, 12.534], [9.77, 0.587, 6.624], [9.009, 2.86, 20.377], [2.016, 8.111, 20.384], [7.259, 9.524, 20.862], [3.759, 0.465, 22.391], [8.97, 3.0, 16.984], [1.415, 5.363, 14.604], [1.358, 6.219, 17.696], [5.511, 1.612, 21.965], [8.657, -0.104, 17.709], [7.534, 1.328, 15.235], [3.765, 8.156, 22.342], [7.629, 4.388, 16.646], [3.853, 9.375, 18.839], [2.012, 5.389, 20.574], [7.262, 5.715, 22.387], [6.926, 7.66, 11.94], [7.261, 4.274, 20.861], [2.012, 2.861, 20.38], [10.335, 1.011, 16.05], [5.514, 2.858, 20.378], [3.76, 9.524, 20.866], [0.266, 9.755, 12.876], [9.011, 8.109, 20.381], [7.103, 0.021, 16.583], [0.263, 5.715, 22.389], [5.51, 0.137, 20.577], [7.262, 0.466, 22.387], [3.966, 4.051, 18.488], [8.868, 6.635, 18.7], [3.387, 5.959, 14.761], [9.01, 1.612, 21.962], [3.762, 2.906, 22.336], [0.403, 3.604, 14.706], [2.013, 6.86, 21.967], [2.012, 0.138, 20.576], [0.261, 0.466, 22.389], [3.763, 5.713, 22.387], [0.354, -0.341, 18.746], [4.065, 5.745, 11.385], [1.982, 9.284, 16.75], [0.261, 9.526, 20.865], [3.762, 4.274, 20.861], [6.669, 7.524, 15.571], [10.404, 7.634, 18.112], [4.081, 5.037, 16.51], [2.298, 0.059, 18.238], [7.156, 4.197, 18.682], [2.128, 0.56, 14.327], [6.251, 1.12, 17.985], [5.512, 6.861, 21.963], [2.011, 1.612, 21.965], [0.26, 8.157, 22.34], [5.114, 7.773, 18.33], [0.686, 6.731, 15.807], [8.362, 6.177, 16.776], [9.011, 0.136, 20.574], [9.249, 2.291, 14.844], [5.51, 8.109, 20.378], [5.566, 2.889, 18.324], [7.152, 7.663, 18.632], [5.512, 5.386, 20.572], [5.635, 9.016, 16.84], [7.259, 8.157, 22.337], [5.63, 6.335, 16.873], [7.261, 2.908, 22.339], [5.726, 3.726, 16.478], [0.258, 2.908, 22.336], [0.261, 4.276, 20.862], [9.012, 6.861, 21.966], [9.012, 5.388, 20.575], [1.26, 1.899, 18.022], [9.862, 1.468, 18.071], [5.337, 8.396, 14.465], [4.196, 7.154, 13.011], [10.557, 5.132, 18.734], [3.717, 9.725, 15.438], [10.243, 9.076, 16.436], [3.352, 6.656, 17.824], [6.437, 5.966, 14.267], [8.093, 8.878, 15.6], [2.053, 4.63, 16.561], [1.922, 2.272, 15.876]]}, "run_times": ["melt and quench of 2 cells with the learned potential PET-MAD, 64 runs (154 atoms): 1,886 to 5,614 s each on 4 vCPUs (AMD EPYC, Intel Xeon).", "r²SCAN relaxation in VASP, 127 runs (154 atoms): 874 to 3,984 s each on 16 vCPUs (AMD EPYC, Intel Xeon).", "HSE06 single point in VASP, 4 runs (154 atoms): 1,485 to 1,872 s each on 16 vCPUs (AMD EPYC, Intel Xeon)."]}